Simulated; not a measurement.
{"title": "Be dissolved in Mo₃Al", "series": ["Be in intermetallic compounds, on a host atom's site", "Guests in Mo₃Al, on the Al site", "Guests in Mo₃Al, on the Mo site"], "method": "Plane-wave PAW DFT in our DFT code, in a neutral periodic cell of the ideal crystal, of fixed size, at 0 K, with no zero-point energy or spin–orbit coupling. The learned potential PET-MAD-S 1.6 proposed starting structures, and gives none of the values. r²SCAN relaxed them with quicker settings: a 2×2×2 k-mesh, a smearing of 0.2 eV, coarser grids, larger cores for a host's late metals, and plane waves that fade out around 390 eV. r²SCAN's energies are single points at those structures, on a 5×5×5 mesh (interpolated from a coarser one) with that cutoff at 450 eV and a search for lower electronic and magnetic states, and are extrapolated from a smearing of 0.1 eV to none. PBEsol, RPBE and optB86b-vdW gave single points on the coarse mesh, with spin only where r²SCAN has moments and with those structures stretched to each one's own lattice, and take r²SCAN's correction for the mesh.", "definitions": "A solution energy is that of putting one guest atom in the crystal, and is positive where that costs energy. The guest comes from hexagonal close-packed Be. A removed host atom goes to a reservoir at either of two limits. Each is where the host meets that pure element (body-centred cubic Mo; face-centred cubic Al) or, if that comes first, where the other element's vacancies cost nothing. Each method has its own limits, which are named as in r²SCAN. These are outer bounds, which ignore antisites, the host's other compounds and any that the guest would form. A relaxation volume is by how much the defect would swell a free crystal, from the cell's pressure. The strain energy is roughly what that swelling would take off the solution energy, and hasn't been taken off. A route's highest saddle includes the making of any vacancy, and so is its activation energy in equilibrium, along its easiest direction. Routes and sites that aren't listed aren't compared, and may be lower.", "known_errors": "These solution energies haven't been checked against measurements. In compounds, activation energies were on average 51% off the measured ones, and 9 of 10 were too high. That misses our mark for the values. In tests, a final mesh 1.6 times as dense moved 9 solution energies by 0.03 eV on average (0.9% of their size, and 0.06 eV at most). Cells of twice the size moved 15 solution energies by 0.05 eV on average (1.4% of their size, and 0.19 eV at most). VASP in our DFT code's place moved 9 solution energies by 0.01 eV on average (0.3% of their size, and 0.03 eV at most).", "doubts": ["Some of these results are doubtful; see the notes after them."], "host": {"name": "Mo₃Al", "structure": "Cr₃Si type (A15)", "space_group": "Pm-3n (223)", "r²SCAN lattice constants, Å": [4.947, 4.947, 4.947], "r²SCAN bulk modulus, GPa": 235, "supercell": "128 sites, at least 13.99 Å from their images", "formation energy, eV per atom": {"r²SCAN": -0.26, "PBEsol": -0.24, "RPBE": -0.23, "optB86b-vdW": -0.23}, "r²SCAN mean Bader charges, e": {"Mo": -0.39, "Al": 1.18}, "r²SCAN chemical potentials, in eV from the pure elements'": {"Mo-rich": {"Mo": 0.0, "Al": -1.03}, "Al-rich": {"Mo": -0.34, "Al": 0.0}}}, "sites": {"on the Mo site": {"solution energy, eV": {"against pure Mo": {"r²SCAN": 1.73, "PBEsol": 1.71, "RPBE": 1.59, "optB86b-vdW": 1.67}, "Mo-rich": {"r²SCAN": 1.73, "PBEsol": 1.71, "RPBE": 1.59, "optB86b-vdW": 1.67}, "Al-rich": {"r²SCAN": 1.39, "PBEsol": 1.39, "RPBE": 1.28, "optB86b-vdW": 1.36}}, "agreement": "r²SCAN, PBEsol, RPBE and optB86b-vdW put its value against pure Mo from 1.59 to 1.73 eV, a spread of 8% of r²SCAN's value.", "in r²SCAN": {"guest's nearest atoms' distances, Å": {"Mo": [2.48, 2.48, 3.02, 3.02, 3.03, 3.03, 3.03, 3.03, 3.04, 3.04], "Al": [2.69, 2.69, 2.71, 2.71]}, "guest's Bader charge, e": 1.21, "guest's Bader volume, Å³": 4.4, "guest's moment, μB": 0.0, "relaxation volume, Å³": -3.1, "those distances in the perfect crystal, Å": {"Mo": [2.47, 2.47, 3.03, 3.03, 3.03, 3.03, 3.03, 3.03, 3.03, 3.03], "Al": [2.77, 2.77, 2.77, 2.77]}, "guest's distance from the site, Å": 0.01, "largest move of a host atom, Å": 0.06, "strain energy of the fixed cell, eV": 0.0, "atoms around the guest (x y z from it, Å)": "Mo 2.48 -0.01 0.01; Mo -2.48 -0.01 0.01; Al -1.21 -0.01 -2.41; Al 1.21 2.41 0.01; Al -1.21 -0.01 2.43; Al 1.21 -2.43 0.01; Mo 1.25 1.23 -2.46; Mo -1.25 2.46 -1.23; Mo 1.25 -1.25 -2.46; Mo -1.25 2.46 1.25; Mo -1.25 -2.48 -1.23; Mo 1.25 1.23 2.48; Mo 1.25 -1.25 2.47; Mo -1.25 -2.47 1.25"}}, "on the Al site": {"solution energy, eV": {"against pure Al": {"r²SCAN": 0.92, "PBEsol": 0.84, "RPBE": 0.81, "optB86b-vdW": 0.84}, "Mo-rich": {"r²SCAN": -0.11, "PBEsol": -0.12, "RPBE": -0.11, "optB86b-vdW": -0.07}, "Al-rich": {"r²SCAN": 0.92, "PBEsol": 0.84, "RPBE": 0.81, "optB86b-vdW": 0.84}}, "agreement": "r²SCAN, PBEsol, RPBE and optB86b-vdW put its value against pure Al from 0.81 to 0.92 eV, a spread of 12% of r²SCAN's value.", "in r²SCAN": {"guest's nearest atoms' distances, Å": {"Mo": [2.72, 2.72, 2.72, 2.72, 2.72, 2.72, 2.72, 2.72, 2.72, 2.72, 2.73, 2.73]}, "guest's Bader charge, e": 0.71, "guest's Bader volume, Å³": 6.1, "guest's moment, μB": 0.0, "relaxation volume, Å³": -4.5, "those distances in the perfect crystal, Å": {"Mo": [2.77, 2.77, 2.77, 2.77, 2.77, 2.77, 2.77, 2.77, 2.77, 2.77, 2.77, 2.77]}, "guest's distance from the site, Å": 0.0, "largest move of a host atom, Å": 0.04, "strain energy of the fixed cell, eV": 0.01, "atoms around the guest (x y z from it, Å)": "Mo 0.00 -2.43 1.23; Mo 1.23 0.00 -2.43; Mo -2.43 -1.23 0.00; Mo 0.00 -2.43 -1.23; Mo 2.43 1.23 0.00; Mo -1.23 0.00 -2.43; Mo -1.23 0.00 2.43; Mo 0.00 2.43 -1.23; Mo 2.43 -1.23 0.00; Mo 1.23 0.00 2.43; Mo -2.43 1.23 0.00; Mo 0.00 2.43 1.23"}}}, "compared": {"Mo-rich": {"lowest of these sites": {"r²SCAN": "Al site", "PBEsol": "Al site", "RPBE": "Al site", "optB86b-vdW": "Al site"}, "each route's highest saddle over the guest on its lowest site, eV": {"by Mo vacancies": {"r²SCAN": 7.25, "PBEsol": 7.27, "RPBE": 6.66, "optB86b-vdW": 6.92}}}, "Al-rich": {"lowest of these sites": {"r²SCAN": "Al site", "PBEsol": "Al site", "RPBE": "Al site", "optB86b-vdW": "Al site"}, "each route's highest saddle over the guest on its lowest site, eV": {"by Mo vacancies": {"r²SCAN": 5.54, "PBEsol": 5.67, "RPBE": 5.12, "optB86b-vdW": 5.4}}}}, "notes_on_the_results": {"doubts": ["The route by Mo vacancies has doubts, which its own record lists."]}, "run_times": ["r²SCAN relaxation of the perfect supercell, in our DFT code (128 atoms): 73 s on 16 vCPUs (AMD EPYC).", "r²SCAN single points at the full cutoff, on the fine mesh with a search for lower electronic states, and on the coarse mesh, in our DFT code, 3 runs (128 atoms): 38 to 43 s each on one H100.", "single points in PBEsol, RPBE, optB86b-vdW, in our DFT code, 3 runs (128 atoms): 11 to 12 s each on one H100.", "relaxations of a reference crystal or molecule in each functional, in our DFT code, 8 runs (1 to 8 atoms): 5 to 21 s each on 8 vCPUs (AMD EPYC, Intel Xeon).", "a search for single sites' forms with the learned potential PET-MAD-S 1.6, which only proposes structures, 2 runs (128 atoms): 76 to 88 s each on 4 vCPUs (Intel Xeon).", "r²SCAN relaxations of one site, in our DFT code, 2 runs (128 atoms): 160 to 192 s each on 8 vCPUs (AMD EPYC 9755)."]}